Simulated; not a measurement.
{"formula": "SrSn2", "space_group": "P-3m1", "property": "Bader charges", "method": {"name": "r²SCAN, with Bader's analysis of the density", "program": "our DFT code", "known_error": "In our tests on over 100 crystals, our DFT code's and VASP's mean charges of an element differed by 0.01 e in the median, and by about 0.3 e at most, in perchlorates, where our DFT code's match a calculation with all the electrons."}, "notes": ["A Bader charge is not an oxidation state: in a salt it's usually smaller, and in an alloy it also counts how the atoms share the space.", "Our own script averages the atoms' charges, and gives any maximum of the density on a bond between two like atoms of a non-metal or metalloid to those atoms.", "Electrons between the atoms, as in an electride, count as an atom's unless the density has a maximum there.", "The values leave out spin–orbit coupling."], "caution": "The crystal's structure or ground state is in some doubt; see the notes after the results.", "values": {"mean_charges_e": {"Sr": 1.38, "Sn": -0.69}, "mean_basin_volumes_Å3": {"Sr": 21.9, "Sn": 38.7}}, "structure": {"cell": {"a": 4.583, "c": 5.461}, "sites": [["Sr", "1a", 0, 0, 0], ["Sn", "2d", "1/3", "2/3", 0.3873]], "relaxed_in": "r²SCAN", "starting_structure": "a calculated one, made by putting other elements into a structure from the Materials Project or the Crystallography Open Database and relaxing it with the learned potential PET-OMat"}, "ground_state": {"method": "r²SCAN", "program": "our DFT code", "energy_above_hull_meV_per_atom": 12, "magnetic_order": "none"}, "notes_on_the_results": {"notes": ["The remaining notes are on the crystal's structure and ground state.", "The crystal lies 12 meV per atom above another structure of this formula, one built by analogy with a form of CaGe₂, in space group P6_3mc."]}, "run_times": {"this_property": ["Our DFT code, r²SCAN single point with Bader charges (3 atoms, 448 k-points): 5 s on 4 vCPUs (AMD EPYC)."]}}